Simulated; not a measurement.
{"formula": "LiTiS2", "space_group": "P-3m1", "property": "relaxed structure and formation energy", "method": {"name": "r²SCAN", "program": "dft", "known_error": "On compounds other than oxides and halides in our tests, it missed measured formation enthalpies by 0.06 eV per atom and volumes by 1.6% on average. Its competing phases and elements may have used any of our builds. Put on one zero, their energies agreed within 0.13 meV per atom in nine of ten, but about one magnetic run in fifty ended in another state."}, "notes": ["A learned potential took the relaxation's first steps, and DFT finished it. No distortion of lower symmetry was looked for, except any that an order of spins or orbitals brings, so the crystal may be unstable against one.", "The hull is built from a list of measured and predicted phases of these elements, in the same method. Most of those were relaxed by a learned potential and then loosely by DFT, which in a few left the potential's cell as it was.", "In our tests the cohesive energies of 22 transition metals missed by 0.4 eV per atom on average, and a compound carries its elements' errors in proportion.", "The states at the Fermi level are averaged over about 0.1 eV.", "The formation energy is relative to bcc Li, ω-Ti (lower in r²SCAN than its usual form) and orthorhombic S₈.", "Without a U, r²SCAN can turn an insulating sulfide or selenide with moments into a metal, as r²SCAN did GaV₄S₈ in our tests, though most such metals had no gap in HSE06 either.", "r²SCAN can give a metal moments that are too large, or that the real one lacks, and can choose the wrong order."], "caution": "Some of these results are doubtful; see the notes after them.", "values": {"formation_energy_eV_per_atom": -1.633, "energy_above_hull_meV_per_atom": 0, "cohesive_energy_eV_per_atom": 4.68, "band_gap_eV": 0.0, "states_at_fermi_level_per_eV_per_atom": 0.31, "unenhanced_sommerfeld_coefficient_mJ_per_K2_per_mol_of_atoms": 0.74, "density_g_per_cm3": 3.06, "volume_Å3_per_atom": 16.14, "magnetic_order": "ferromagnetic", "kind_of_order_is_decided_in_this_method": false, "net_moment_μB_per_formula_unit": 0.89, "dimensions_of_bonding": 3, "is_polar": false, "nearest_neighbours_Å": {"Ti–S": 2.48, "Li–S": 2.59}, "neighbours": {"Li": "6 S at 2.59 Å [LiS₆ octahedron, angles 85 to 95°]", "Ti": "6 S at 2.48 Å [TiS₆ octahedron]", "S": "3 Ti at 2.48 Å and 3 Li at 2.59 Å"}, "shortest_distances_of_other_pairs_Å": {"Li–Ti": 3.08, "Li–Li": 3.48, "Ti–Ti": 3.48}, "lowest_mixture_of_other_formulas": [{"formula": "Li2Ti3S6", "space_group": "C2/m", "share_of_atoms": 0.458, "formation_energy_eV_per_atom": -1.611, "structure_is_from": "Alexandria"}, {"formula": "Ti3S4", "space_group": "P6_3/m", "share_of_atoms": 0.292, "formation_energy_eV_per_atom": -1.663, "structure_is_by_analogy": true}, {"formula": "Li2S", "space_group": "Fm-3m", "share_of_atoms": 0.25, "formation_energy_eV_per_atom": -1.511, "structure_is_from": "the Materials Project"}], "energy_above_that_mixture_meV_per_atom": -32}, "measured": ["Measured at an unlisted temperature: a = 3.459 Å and c = 6.188 Å (Dahn et al., Canadian Journal of Physics 58, 207, 1980; COD 1529788). The relaxed volume is 0.7% larger. In the measured cell, the relaxed fractional coordinates put every atom within 0.02 Å of its measured place.", "The measured voltage against the metal of its Li atoms is about 2.1 V, a mean between TiS₂ and LiTiS₂, from the discharge of a cell (quoted by Zhang et al., Nano Letters, 2018).", "Measured: volume 16.03 Å³/atom (diffraction)."], "structure": {"cell": {"a": 3.479, "c": 6.158}, "sites": [["Li", "1a", 0, 0, 0], ["Ti", "1b", 0, 0, 0.5], ["S", "2d", "1/3", "2/3", 0.2647]], "relaxed_in": "r²SCAN", "before_relaxation": {"source": "a measured one from the Crystallography Open Database", "space_group": "P-3m1", "cell": {"a": 3.459, "c": 6.188}, "sites": [["Li", "1a", 0, 0, 0], ["Ti", "1b", 0, 0, 0.5], ["S", "2d", "1/3", "2/3", 0.262]]}}, "notes_on_the_results": {"notes": ["Through its 6 S, Li shares faces with 2 Ti, edges with 6 Li, and corners with 12 Ti. Through its 6 S, Ti shares faces with 2 Li, edges with 6 Ti, and corners with 12 Li.", "Another structure of this formula, one from the Materials Project in space group R-3m, lies 7 meV per atom above the crystal.", "The relaxed crystal is itself among the listed phases, one from the Materials Project, and the Materials Project or the COD lists a sample in its space group.", "The magnetic order is undecided, since the lowest states are too close to rank with confidence."]}, "run_times": {"relaxation_and_ground_state": ["r²SCAN single point, 8 runs: from 5 s (4 atoms, 196 k-points, spin-polarised) to 9 s (4 atoms, 1,152 k-points, spin-polarised, light settings) on 4 vCPUs (AMD EPYC), summing to 55 s.", "r²SCAN single point, 9 runs (spin-polarised): from 5 s (8 atoms, 486 k-points, light settings) to 37 s (16 atoms, 1,152 k-points) on 16 vCPUs (AMD EPYC), summing to 2.0 min.", "r²SCAN relaxation (4 atoms, 726 k-points, spin-polarised, 8 steps): 18 s on 4 vCPUs (AMD EPYC).", "r²SCAN relaxation, 5 runs (spin-polarised): from 13 s (4 atoms, 3,600 k-points, 6 steps) to 87 s (16 atoms, 1,152 k-points, 5 steps) on 16 vCPUs (AMD EPYC), summing to 2.5 min.", "r²SCAN single point with band energies, 4 runs (4 atoms, 4,608 k-points, spin-polarised): from 8 s (bands at 6 k-points) to 11 s (bands at 20 k-points) on 16 vCPUs (AMD EPYC), summing to 38 s.", "Together these used 88 vCPU-minutes."]}}